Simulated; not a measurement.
{"formula": "NbFePd4", "space_group": "Cmmm", "property": "magnetic ground state among collinear orders", "method": {"name": "r²SCAN", "program": "dft", "known_error": "On metals of V to Ni other than oxides and halides in our tests, it told rightly whether a magnet has a net moment or is an antiferromagnet in 82 of 96, made strong magnets' net moments 14% too large on average, and gave moments to 13 of 22 that have no magnetic order. Its competing phases and elements may have used any of our builds. Put on one zero, their energies agreed within 0.13 meV per atom in nine of ten, but about one magnetic run in fifty ended in another state."}, "notes": ["The moments are spins alone, and a site's is that within a sphere whose radius is about 0.4 of its atom's shortest bond.", "A label such as Pd1 counts that element's sites, in the structure's order.", "Moments that are too large can reverse the polarisation's sign, as they do in iron.", "r²SCAN puts the magnetic metals Cr, Fe and Co too low in energy beside many of their compounds, so one that has been made can seem unstable, most of all where that element is among its competing phases.", "In our tests r²SCAN made most magnetic metals' net moments too large, a few by over half. A weak moment can be several times too large, and even a large one may not be real."], "caution": "Some of these results are doubtful; see the notes after them.", "structure": {"cell": {"a": 3.91, "b": 11.603, "c": 3.941}, "sites": [["Nb", "2a", 0, 0, 0], ["Fe", "2c", 0.5, 0, 0.5], ["Pd", "4i", 0, 0.3416, 0], ["Pd", "4j", 0, 0.1614, 0.5]], "relaxed_in": "r²SCAN", "starting_structure": "a calculated one from the Alexandria database"}, "values": {"magnetic_order": "ferromagnetic", "kind_of_order_is_decided_in_this_method": false, "net_moment_μB_per_formula_unit": 2.53, "magnetisation_T": 0.33, "site_moments_μB": {"Nb": -0.45, "Fe": 3.04, "Pd1": 0.06, "Pd2": 0.04}, "spin_polarisation_at_fermi_level_percent": -40, "list_of_orders": [{"order": "parallel spins", "energy_meV_per_magnetic_atom": 0}, {"order": "spins opposed in none of the Fe–Fe pairs at 3.91 Å, none at 3.94 Å and all at 6.12 Å", "energy_meV_per_magnetic_atom": 6.8}, {"order": "spins opposed in none of the Fe–Fe pairs at 3.91 Å, half at 3.94 Å and all at 6.12 Å", "energy_meV_per_magnetic_atom": 59}, {"order": "spins opposed in none of the Fe–Fe pairs at 3.91 Å, all at 3.94 Å and all at 6.12 Å", "energy_meV_per_magnetic_atom": 92}, {"order": "spins opposed in all of the Fe–Fe pairs at 3.91 Å, none at 3.94 Å and half at 6.12 Å", "energy_meV_per_magnetic_atom": 110}]}, "ground_state": {"method": "r²SCAN", "program": "dft", "energy_above_hull_meV_per_atom": 68}, "notes_on_the_results": {"notes": ["By their coarse meshes of k-points, the list's energies can be several meV off.", "The polarisation is averaged over about 0.1 eV, and is negative since it favours the minority spin.", "The magnetic order is undecided, since the lowest states are too close to rank with confidence. One of them has opposed spins and no net moment, and the values are for another. The opposed moments on Nb are too small to count in the order's name, and over 0.5 μB they would make it ferrimagnetic.", "This is the lowest state found from nine collinear starts. The list's distances and energies, per Fe, are from rougher runs with fewer k-points, on the structure relaxed from parallel spins. With the two compared states relaxed and with the full k-points, the best other state lies 0.7 meV per Fe higher. The list leaves out further states, from +99 up."]}}